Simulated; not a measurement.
{"what": "Modifying a surface, as before an etch: added I, on bare Pt(111)", "coverage": "9 I atoms in the cell, which is 11.2 per nm², or 3/4 for each (1×1) cell of the unreconstructed face", "series": "The coverage changes, through 1, 3, 4, 6 and 9 in the cell.", "method": "Plane-wave PAW DFT in our DFT code, with a smooth cutoff centred on 570 eV, a shifted 4×4 mesh, a dipole correction, and Gaussian smearing of 0.2 eV, extrapolated to zero. Slabs and gases were relaxed in r²SCAN+rVV10. RPBE and rev-vdW-DF2 are single points on the r²SCAN+rVV10 structures and lattice, and of those only rev-vdW-DF2 has dispersion. The cell keeps the untreated lattice, so a modified layer can be strained. Energies have no zero-point, thermal or spin–orbit terms, and none is a barrier. Each slab's energy had a search for lower electronic states, spin-polarised ones included. Each gas is the lowest of a few shapes, in each functional's own lowest spin, which needn't be the measured ground state.", "starting_surface": "Pt₆₀, over 80.1 Å². The slab was cut from the bulk crystal, with 5 atomic layers. The lowest 2 are held at the bulk's places.", "search": "Basin hopping with short anneals, on the learned potentials PET-MAD-XS and PET-MAD-S (1.6), which have no spin, tried 9,029 structures, with the added atoms on the surface, in its bonds and beneath it. From the lowest, 200 more were tried on another learned potential. The lowest structures on like materials, at a lower coverage (repeated at other sites) and with other added elements were also tried here, first on a learned potential. The surface's own atoms could move, but none was added or lost. A structure didn't count if a molecule had come off, if two like added atoms had bonded, if one lay among the held atoms, or if it stood over 6 Å above the starting top. DFT calculated 19 of them and relaxed 10, with PET-MAD-S choosing the optimiser's steps. The lowest in this cell needn't be the real surface's form, nor one that it can reach.", "known_errors": "This kind's check against measurements passed for structures, and missed for energies and levels. In r²SCAN+rVV10, 25 bond lengths of adatoms on metals, Si and Ge were off by a mean 1.3% (0.03 Å), and the commonest site was right in all 30 layers, though for I on Ni(100) the lowest structure was a rebuilt one, and not the measured overlayer. It overbound H, O, Cl and I on metals by a mean 12% of the bond to the free atom (0.41 eV in 14 cases, against a mark of 8%), and by 28% in the four with a halogen. On those 14, rev-vdW-DF2 erred by 12% and RPBE by 5%. They take the lowest calculated coverage, which can be below the measured one. In r²SCAN+rVV10, eight changes of a work function, ionisation energy or electron affinity were off by a mean 38% (0.51 eV, against a mark of 25%), and 11 of 12 measured signs were right. The largest error was 87% (2.6 eV), for O on diamond, where the search found a rebuilt layer that the real surface needn't have. Against nine measured enthalpies of reactions among main-group gases, the bare electronic energies were off by a mean 2% (0.16 eV) in r²SCAN+rVV10, 8% in RPBE, 5% in rev-vdW-DF2 and 2% in HSE06. Against four of tungsten's fluorides, which also lack spin–orbit coupling, r²SCAN+rVV10 overbound by a mean 7% (0.9 eV). Removal energies haven't been checked against measurements, and aren't etch rates. They can jump by several eV between coverages, with how well the hole heals. Of about 1,600 whose remaining atoms another calculation also reached, a fifth were over 10% lower with the rest in its lowest known form. RPBE's removal energies can be far below the others'. In one test each on Si, TiN and HfO₂, relaxing the slabs in RPBE at its own volume raised them by 1, 5 and 19% (up to 0.65 eV), which closed under a fifth of that difference. A second search, twice as hard and from another seed, ended over 0.05 eV a cell above or below the first in 3 of 78 plain overlayers, and in 33 of 76 rebuilt layers. Those 33 differed by a median 3% of the mean reaction energy (0.04 eV), and four by over 10%. On the same structures and one k-point, VASP differed from our DFT code by a mean 0.7% in both 173 reaction energies (0.01 eV) and 100 removal energies (0.03 eV). Lower structures can still have been missed. A rebuilt layer's shift of levels depends on the structure that its search ended in, which all the methods share. In 76 such layers a second search moved it by a mean 22% (0.24 eV) in r²SCAN+rVV10, and by up to 2 eV, with a change of sign. It moved 78 plain overlayers' shifts by a mean 4%, and seven of those by 0.05 to 0.5 eV.", "doubts": ["Some of these results are doubtful; see the notes after them."], "lowest_structure_in_r²SCAN+rVV10": "Back bonds broken in the cell: 9. Added atoms that lie beneath a neighbour: 3. Atoms other than H, N, O, S and halogens that lie over 1.2 Å from the starting places that they best match: 1 Pt (up to 6.0 Å; 1 lifted by over 1.5 Å, and at most 4.2). Of the added I, two lie only 3.33 Å apart, against 2.67 in I₂(g). That is beyond our limit for a bond, and they may be partly bonded or only crowded.", "reaction_energies_eV (negative is downhill)": [{"reaction": "1/2 I₂(g) → I(surface)", "mean_from_the_starting_surface": {"r²SCAN+rVV10": -1.09, "RPBE": -0.4, "rev-vdW-DF2": -0.95}, "methods_on_its_sign": "they agree", "mean_from_6_to_9_in_the_cell": {"r²SCAN+rVV10": -0.34, "RPBE": 0.15, "rev-vdW-DF2": -0.31}}, {"reaction": "I(g) → I(surface)", "mean_from_the_starting_surface": {"r²SCAN+rVV10": -2.14, "RPBE": -1.4, "rev-vdW-DF2": -2.07}, "methods_on_its_sign": "they agree"}, {"reaction": "HI(g) → I(surface) + 1/2 H₂(g)", "mean_from_the_starting_surface": {"r²SCAN+rVV10": -1.04, "RPBE": -0.37, "rev-vdW-DF2": -0.94}, "methods_on_its_sign": "they agree"}], "taking_off_an_atom": {"about": "The energy to take one atom of the surface into the gas, alone or with ligands from within 5 Å. PET-MAD-S ranked up to 12 unlike atoms that have enough within that reach, mostly with only their own and the nearest others, and DFT relaxed what the easiest of those left behind. That had no further search, so each value is an upper bound on its reaction's energy in this cell. A lone atom was taken from a modified site. Bonds and moves are net changes, since a like atom can drop into the hole. Only these products were tried.", "from_the_starting_surface": [{"leaves_as": "Pt(g)", "its_unpaired_electrons_in_r²SCAN+rVV10": 2, "energy_eV": {"r²SCAN+rVV10": 7.4, "RPBE": 5.82, "rev-vdW-DF2": 7.03}, "methods_on_the_sign": "they agree", "bonds_cut": {"Pt–Pt": 9}, "atoms_tried": 1, "largest_move_of_the_rest_Å": 0.11, "doubts": ["Some of these results are doubtful; see the notes after them."], "notes_on_the_results": {"doubts": ["It's magnetic in r²SCAN+rVV10 (11.0 μB over all atoms) but hardly or not at all in RPBE, so that may be r²SCAN's known excess of magnetism."]}}]}, "the_modified_layer": {"about": "All in r²SCAN+rVV10, as means over each group. For the surface's own atoms, two numbers are the values before and after the modification. Bonds are judged by distance. A back bond joins two of the starting surface's atoms, other than H and terminal groups, and counts as broken once it's 25% longer or another atom has gone into it. ICOHP (more negative for a stronger covalent bond, and not a bond energy) and the bond order ICOBI come from our DFT code's own, still provisional projection, and compare only between bonds of the same elements. Bader's charges are left out where their basins are in doubt. Löwdin's depend on the projection, and show only trends.", "added_atoms": [{"atoms": "3 I, bonded to 2 Pt, with at least one of those over 0.6 Å above it", "height_over_those_Å": 0.52, "Bader_charge_e": 0.11, "Löwdin_charge_e": 0.09, "I–Pt": {"length_Å": 2.633, "range_Å": [2.6, 2.66], "ICOHP_eV": -2.16, "ICOBI": 0.39}}, {"atoms": "3 I, bonded to 1 Pt", "height_over_those_Å": 1.48, "Bader_charge_e": -0.17, "Löwdin_charge_e": -0.21, "I–Pt": {"length_Å": 2.671, "ICOHP_eV": -2.22, "ICOBI": 0.48}}, {"atoms": "2 I, bonded to 2 Pt", "height_over_those_Å": 2.18, "Bader_charge_e": 0.08, "Löwdin_charge_e": 0.07, "I–Pt": {"length_Å": 2.621, "ICOHP_eV": -2.13, "ICOBI": 0.37}}, {"atoms": "1 I, bonded to 3 Pt", "height_over_those_Å": 2.07, "Bader_charge_e": 0.17, "Löwdin_charge_e": 0.18, "I–Pt": {"length_Å": 2.672, "range_Å": [2.64, 2.72], "ICOHP_eV": -1.79, "ICOBI": 0.3}}], "lowest_and_highest_added_atom_over_the_starting_top_Å": [2.03, 5.81], "mean_distance_to_the_nearest_like_added_atom_Å": {"I": 3.52}, "the_surface's_atoms": [{"atoms": "10 Pt, bonded to 1 I of the added atoms", "rise_Å": 0.01, "Bader_charge_e": [-0.05, -0.03], "change_of_Löwdin_charge_e": 0.07, "size_of_the_Hirshfeld_moment_μB": [0.18, 0], "back_bonds_an_atom": {"before": 9.0, "kept": 8.4, "broken": 0.6}, "kept_back_bonds": {"to": "Pt", "length_Å": [2.783, 2.786], "ICOHP_eV": [-1.08, -1.06], "ICOBI": [0.183, 0.168]}}, {"atoms": "1 lifted Pt, bonded to 6 I of the added atoms", "rise_Å": 4.2, "Bader_charge_e": [-0.06, 0.07], "change_of_Löwdin_charge_e": 0.41, "size_of_the_Hirshfeld_moment_μB": [0.18, 0], "back_bonds_an_atom": {"before": 9.0, "kept": 0.0, "broken": 9.0}}], "broken_back_bonds_in_the_cell": 9, "the_cell's_net_and_summed_absolute_moments_μB": {"before": [14.55, 14.5]}}, "levels_eV": {"work_function_before_and_after": {"r²SCAN+rVV10": [5.79, 6.18], "RPBE": [5.5, 5.88], "rev-vdW-DF2": [5.93, 6.09]}, "its_change": {"r²SCAN+rVV10": 0.39, "RPBE": 0.38, "rev-vdW-DF2": 0.16}}, "other_structures": {"others_that_r²SCAN+rVV10_relaxed_to_within_0.01_to_0.2_eV_a_cell": 8, "some_with_other_sites_or_bonds (which needn't be the next lowest)": [{"r²SCAN+rVV10_energy_above_this_one_eV_a_cell": 0.11, "added_atoms": "3 I bonded to 2 Pt; 2 I bonded to 1 Pt; 2 I bonded to 3 Pt; 1 I bonded to 2 Pt, with at least one of those over 0.6 Å above it; 1 I bonded to 3 Pt, with at least one of those over 0.6 Å above it. Broken bonds of the surface's own: 16. New ones: 1."}]}, "structure": {"about": "Relaxed in r²SCAN+rVV10, in Cartesian Å, and without its 36 deepest atoms.", "cell": [[9.615, 0.0, 0.0], [-4.807, 8.327, 0.0], [0.0, 0.0, 29.0]], "added": ["I 5.11 2.95 16.86", "I 2.04 0.67 16.69", "I 1.62 4.53 16.65", "I 3.96 4.70 13.77", "I 4.46 1.08 13.76", "I 0.91 2.38 13.69", "I -3.29 6.98 13.24", "I 7.81 0.08 13.12", "I 0.02 5.66 13.08"], "others": ["Pt 3.00 2.72 15.25", "Pt 3.98 4.19 11.22", "Pt 3.99 1.42 11.20", "Pt 1.54 2.75 11.16", "Pt 6.35 2.78 11.04", "Pt 1.69 5.56 11.03", "Pt 6.35 5.53 11.03", "Pt -0.88 4.11 11.03", "Pt 8.76 1.33 11.01", "Pt 1.55 0.01 11.01", "Pt -0.82 7.00 10.95", "Pt 1.58 8.30 10.94", "Pt 3.22 2.79 8.91", "Pt 3.22 5.57 8.90", "Pt 5.59 4.17 8.82", "Pt 0.81 1.39 8.80", "Pt 5.57 6.95 8.80", "Pt -1.60 2.77 8.78", "Pt 0.82 4.16 8.77", "Pt 3.20 0.01 8.77", "Pt 3.22 8.28 8.76", "Pt 5.60 1.37 8.76", "Pt 0.80 6.91 8.71", "Pt -1.63 5.55 8.71"]}, "notes_on_the_results": {"doubts": ["Of the starting surface: It's magnetic in r²SCAN+rVV10 (14.5 μB over all atoms) but hardly or not at all in RPBE, so that may be r²SCAN's known excess of magnetism."]}, "run_times": ["r²SCAN+rVV10 relaxation of the starting surface in our DFT code, with other functionals' single points (60 atoms): 2,117 s on 16 vCPUs (AMD EPYC).", "r²SCAN+rVV10 relaxations of a gas in our DFT code, with other functionals' single points, 8 runs (1 to 5 atoms): 29 to 3,407 s each on 8 vCPUs (AMD EPYC).", "relaxations with the treatment undone, on the learned potential PET-MAD-S (1.6): 12 s on 32 vCPUs (AMD EPYC).", "r²SCAN+rVV10 relaxations of the surfaces that products leave behind, in our DFT code, with other functionals' single points, 2 runs (59 to 66 atoms): 1,170 to 3,900 s each on 32 vCPUs (AMD EPYC).", "basin hopping on the learned potentials PET-MAD-XS and PET-MAD-S (1.6), 2 runs (69 atoms): 1,052 s each on 16 vCPUs (AMD EPYC).", "random changes to structures, with no calculation: 7 s on 4 vCPUs (AMD EPYC).", "relaxations with a learned potential, and not DFT, 4 runs (69 atoms): 1 to 27 s each on one shared H100.", "r²SCAN+rVV10 relaxations of a coverage's candidates in our DFT code, with other functionals' single points (69 atoms): 8,791 s on 32 vCPUs (AMD EPYC).", "a look for atoms to remove, on the learned potential PET-MAD-S (1.6): 57 s on 32 vCPUs (AMD EPYC 9755)."]}